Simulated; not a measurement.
{"formula": "Rb2PbZn2Se4", "space_group": "C2/m", "property": "spin–orbit splittings at the band edges", "method": {"name": "r²SCAN with spin–orbit coupling", "program": "dft", "known_error": "In our tests on 11 semiconductors with no atom heavier than tellurium, r²SCAN's split-off energies were typically 5% under the measured ones (in Carrier and Wei, arXiv:cond-mat/0403409), while its gaps are usually too narrow, and its spin splittings have had only one test against measurement (Sakano et al., arXiv:1205.3005)."}, "notes": ["The bands, and so the gap, were made self-consistent with spin–orbit coupling, with no atom moved.", "The crystal has an inversion, which with time reversal keeps every level twofold, so no band's spins are split.", "Coordinates of k are in the reciprocal axes of the conventional cell.", "The remaining notes are on the crystal's structure and ground state.", "Without spin–orbit coupling, the gap in r²SCAN+rVV10 of a compound of Pb, Bi or Po can be far wider than the real one, as it is in PbTe and Bi₂Te₃.", "With spin–orbit coupling a gap in r²SCAN+rVV10 is usually too narrow, so it needn't be nearer the real one than the gap without."], "caution": "Some of these results are doubtful; see the notes after them.", "structure": {"cell": {"a": 16.161, "b": 4.181, "c": 8.104, "beta": 110.42}, "sites": [["Rb", "4i", 0.1279, 0, 0.5371], ["Pb", "2a", 0, 0, 0], ["Zn", "4i", 0.3276, 0, 0.0257], ["Se", "4i", 0.2079, 0, 0.1661], ["Se", "4i", 0.4714, 0, 0.2465]], "relaxed_in": "r²SCAN+rVV10", "starting_structure": "a calculated one from the Alexandria database"}, "values": {"r²SCAN_gap_without_the_coupling_eV": 1.69, "r²SCAN_gap_with_the_coupling_eV": 1.48, "valence_top_at": "near k = (0.94, 0.17, −0.5)", "conduction_bottom_at": "zone-boundary point k = (0, 0, 0.5)", "valence_spin_splitting_meV": 0, "valence_spin_splitting_coefficient_α_eV_Å": 0, "conduction_spin_splitting_meV": 0, "conduction_spin_splitting_coefficient_α_eV_Å": 0}, "ground_state": {"method": "r²SCAN+rVV10", "program": "dft", "energy_above_hull_meV_per_atom": 20, "magnetic_order": "none"}, "notes_on_the_results": {"notes": ["Without the coupling, the conduction edge at the zone-boundary point k = (0, 0, 0.5) has three levels within 1.04 eV. With it, the second pair of levels there lies 867 meV higher than the first, and the third 1.25 eV higher. The closest fit to one threefold level has a split-off energy of 634 meV. That doesn't count as a value, since levels so far apart may be unrelated, and fit by chance.", "Without the coupling, the valence edge isn't a threefold level that lies clear of the other bands, so it gets no split-off energy."]}, "run_times": {"this_property": ["r²SCAN single point, 2 runs (9 atoms): 11 s (36 k-points) and 30 s (160 k-points) on 4 vCPUs (Intel Xeon).", "r²SCAN single point with band energies, 3 runs (9 atoms, 36 k-points): from 13 s (bands at 45 k-points) to 27 s (bands at 54 k-points) on 4 vCPUs (Intel Xeon), summing to 67 s.", "r²SCAN+SOC single point with band energies (9 atoms, 36 k-points, with a search for the band edges over many further k-points): 15 s on 16 vCPUs (Intel Xeon).", "Together these used 11 vCPU-minutes."]}}